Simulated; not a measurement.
{"formula": "SrCrTeO6", "space_group": "P312", "property": "surface energy and band edges", "of": {"face": "(0 0 0 1)", "terminations": ["half a plane of Sr, with 3 O at 1.62 Å beneath it as cut", "half a plane of Sr, with 3 O at 1.62 Å beneath it as cut"]}, "method": {"name": "r²SCAN on a slab, with HSE06 for the band edges that are marked so", "program": "dft", "known_error": "Magnets with a gap are untested, and on ten faces of other crystals ionisation energies were on average 0.8 eV too low in r²SCAN and 0.4 eV off in HSE06, and up to 1.7 and 1.1 too low."}, "notes": ["The slab was started in the crystal's magnetic order, and no other was tried at the face.", "The band edges are the crystal's own, and leave out the face's states in the gap, which either side may hold.", "The moments are sizes, for each element's outermost atoms, however deep those lie. Each is within a sphere whose radius is about 0.4 of its atom's shortest bond, so a change in that bond at the face changes the value by that alone.", "The cut leaves half of one plane on each side, and a face that ends in a whole plane can have very different values.", "The cut breaks 13.2 Sr–O (2.52 to 2.59 Å) bonds per nm², for the two new faces together.", "The slab's two sides end in the same planes, but their atoms may lie differently, so its energy and stress are their means, and any pair of numbers has one for each.", "The slab's atoms weren't shaken in DFT, so any distortion that orders the orbitals at the face may have been missed. In our tests with a U on six faces whose ions have a choice of orbitals, shaking lowered two surface energies, by 12 and 23%.", "The slab is bare and stoichiometric. A learned potential (PET-OMat) chose its cut and starting positions, from which r²SCAN relaxed it, with its middle held. A reconstruction may have been missed.", "The values leave out spin–orbit coupling.", "The remaining notes are on the crystal's structure and ground state.", "r²SCAN can choose the wrong magnetic order, or give one to a crystal that really has none."], "caution": "Some of these results are doubtful; see the notes after them.", "structure": {"cell": {"a": 5.118, "c": 5.395}, "sites": [["Sr", "1a", 0, 0, 0], ["Cr", "1d", "1/3", "2/3", 0.5], ["Te", "1f", "2/3", "1/3", 0.5], ["O", "6l", 0.002, 0.3846, 0.7002]], "relaxed_in": "r²SCAN", "starting_structure": "a calculated one, made by putting other elements into a structure from the Materials Project or the Crystallography Open Database and relaxing it with the learned potential PET-OMat", "slab": {"atoms": 108, "thickness_A": 16.2, "surface_cell": {"a": 8.93, "b": 10.16, "gamma": 90.0}}}, "values": {"mean_surface_energy_J_per_m2": 0.9, "ionisation_energy_eV": [3.68, 3.68], "electron_affinity_eV": [2.73, 2.73], "ionisation_energy_hse06_eV": [5.08, 5.08], "electron_affinity_hse06_eV": [2.15, 2.15], "filled_surface_states_above_valence_top_eV": 0.16, "mean_tensile_surface_stress_averaged_over_directions_N_per_m": -1.2, "outer_atoms_move_out_from_slab_middle_A": [{"Sr": -0.46}, {"Sr": -0.46}], "moment_within_spheres_of_topmost_atoms_μB": [{"Cr": 1.61}, {"Cr": 1.61}], "their_moment_within_spheres_in_the_crystal_μB": [{"Cr": 1.63}, {"Cr": 1.63}]}, "ground_state": {"method": "r²SCAN", "program": "dft", "energy_above_hull_meV_per_atom": 13, "magnetic_order": "antiferromagnetic"}, "notes_on_the_results": {"notes": ["Those differ slightly, which adds to the error of any difference between the runs, and can by itself fail a check.", "The remaining notes are on the crystal's structure and ground state.", "In its magnetic order, a distortion strains the crystal by up to 1.2% and shifts atoms by up to 0.08 Å, which is averaged out in the structure that is given.", "Without a U, the gap in r²SCAN of a compound with moments on an open d shell can be several times too narrow."]}, "run_times": {"this_property": ["The learned potential PET-OMat, first guess at the structure, which DFT may not use (36 atoms): 9 s on 4 vCPUs (AMD EPYC).", "The learned potential PET-OMat, screening and relaxations of candidate slabs, 5 runs: from 9 s (at most 96 atoms) to 9.3 min (at most 200 atoms, 7 faces) on 16 vCPUs (AMD EPYC), summing to 20 min.", "r²SCAN single point, 20 runs (spin-polarised): from 46 s (72 atoms, 6 k-points, cell with vacuum) to 32 min (180 atoms, 30 k-points, cell with vacuum) on 16 vCPUs, summing to 2.4 h.", "r²SCAN single point (36 atoms, 480 k-points, spin-polarised): 4.3 min on 16 vCPUs (AMD EPYC).", "r²SCAN single point, 4 runs (spin-polarised): from 6 s (72 atoms, 12 k-points, cell with vacuum) to 17 s (72 atoms, 48 k-points, cell with vacuum) on one H100 GPU, summing to 47 s.", "r²SCAN single point (36 atoms, 84 k-points, spin-polarised): 2.6 min on 4 vCPUs (Intel Xeon 6975P-C).", "r²SCAN relaxation in a fixed cell, 3 runs (72 atoms, spin-polarised, cell with vacuum): from 2.5 min (9 k-points, 7 steps) to 10 min (20 k-points, 6 steps) on 16 vCPUs, summing to 17 min.", "r²SCAN relaxation in a fixed cell, 2 runs (72 atoms, spin-polarised, cell with vacuum): 12 s (20 k-points, 5 steps) and 13 s (9 k-points, 10 steps) on one H100 GPU.", "r²SCAN relaxation in a fixed cell, 5 runs (108 atoms, spin-polarised, cell with vacuum): from 4.7 min (9 k-points, 8 steps) to 20 min (16 k-points, 8 steps) on 16 vCPUs, summing to 62 min.", "r²SCAN relaxation in a fixed cell (180 atoms, 16 k-points, spin-polarised, cell with vacuum, 11 steps): 21 min on 32 vCPUs (Intel Xeon).", "r²SCAN single point with band energies, 5 runs (spin-polarised): from 15 s (36 atoms, 16 k-points, bands at 1 k-point) to 40 min (108 atoms, 48 k-points, bands at 17 k-points, cell with vacuum) on 16 vCPUs, summing to 61 min.", "HSE06 single point with band energies (36 atoms, 16 k-points, bands at 2 k-points, spin-polarised): 3.4 min on 16 vCPUs (Intel Xeon).", "HSE06 single point, 2 runs (72 atoms, spin-polarised, cell with vacuum): 3.7 min (4 k-points) and 16 min (6 k-points) on 16 vCPUs (AMD EPYC).", "HSE06 single point (108 atoms, 4 k-points, spin-polarised, cell with vacuum): 5.6 min on 32 vCPUs (AMD EPYC).", "HSE06 single point (72 atoms, 6 k-points, spin-polarised, cell with vacuum): 3.3 h on 32 vCPUs (AMD EPYC).", "Together these used 208 vCPU-hours and 71 s of an H100.", "These runs were for 5 cuts of its faces together."]}}